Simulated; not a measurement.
{"formula": "Y2MgAu3Ga4", "space_group": "P-4m2", "property": "orbital make-up of the electronic states", "method": {"name": "r²SCAN, with Löwdin's projections of the states", "program": "our DFT code", "known_error": "In our tests on 61 crystals, our DFT code and VASP agreed within 0.05 eV on a centre and 1 point on a share nine times in ten, but another choice of orbitals often changes a share by 10 to 60% of itself, and typically moves a centre by 0.1 eV, or by 0.3 for an early metal's d and 0.7 for a metal's p."}, "notes": ["Our DFT code projects the states on free atoms' orbitals, made orthogonal by Löwdin's method, and our own script averages over energy, so counts and shares are approximate.", "A shell's centre is the mean energy of the middle 80% of its filled states, over all its element's atoms, and its marks are the means around their 10% and 90% points. Its count includes its share of the bonds, so a formally empty shell has one too.", "Energies are from the Fermi level, and states are counted down to −12 eV, or −17 for Y 4d, Ga 4s and Ga 4p. A shell may have gaps between its marks, so its centre is a mean and needn't be a level. Weight in a distant band can pull a mark far out, and the centre too.", "Densities of states are of both spins, and are converged to about 5%, except beside narrow peaks and in dips. Those at the Fermi level are averaged over about 0.1 eV, so beside a steep edge they take in its tail.", "The rest of the states lies in shells that aren't named, such as most elements' outer s, or in no orbital, as between the atoms. Most metals' empty p shells aren't projected on, so their neighbours' counts and shares take in part of that weight.", "The d shell of Y is wide enough to take in part of the neighbours' states, so its weight in the filled states and at the Fermi level can be too high.", "These states are calculated without spin–orbit coupling, which would split Au 5d."], "structure": {"cell": {"a": 4.146, "c": 11.427}, "sites": [["Y", "2g", 0, 0.5, 0.2525], ["Mg", "1a", 0, 0, 0], ["Au", "1b", 0.5, 0.5, 0], ["Au", "2g", 0, 0.5, 0.6375], ["Ga", "1c", 0.5, 0.5, 0.5], ["Ga", "1d", 0, 0, 0.5], ["Ga", "2g", 0, 0.5, 0.8542]], "relaxed_in": "r²SCAN", "starting_structure": "a calculated one from the Alexandria database"}, "values": {"filled_shells": {"Y 4d": {"electrons_per_atom": 2.0, "centre_eV": -2.32, "lower_mark_eV": -6.9, "upper_mark_eV": -0.3}, "Au 5d": {"electrons_per_atom": 9.5, "centre_eV": -5.37, "lower_mark_eV": -6.4, "upper_mark_eV": -4.0}, "Ga 4s": {"electrons_per_atom": 1.3, "centre_eV": -6.73, "lower_mark_eV": -9.5, "upper_mark_eV": -2.0}, "Ga 4p": {"electrons_per_atom": 2.6, "centre_eV": -3.02, "lower_mark_eV": -7.1, "upper_mark_eV": -0.5}}, "states_at_the_fermi_level_per_eV_per_atom": 0.43, "mean_states_per_eV_per_atom_in_ranges_from_the_fermi_level": {"−1.5 to 0 eV": 0.49, "−0.3 to 0 eV": 0.46, "0 to 0.3 eV": 0.39, "0 to 1.5 eV": 0.3}, "shares_at_the_fermi_level_percent": {"Ga 4p": 45, "Y 4d": 35, "Au 5d": 7, "Ga 4s": 3, "the rest": 10}, "states_at_the_fermi_level_per_eV_per_atom_of_its_element": {"Y 4d": 0.76, "Au 5d": 0.1, "Ga 4s": 0.032, "Ga 4p": 0.48}}, "ground_state": {"method": "r²SCAN", "program": "our DFT code", "energy_above_hull_meV_per_atom": 50, "magnetic_order": "none"}, "notes_on_the_results": {"notes": ["Within 1.5 eV of the Fermi level the density of states, per eV and atom and averaged over about 0.1 eV, is highest (0.53) at −0.60 eV. It stays above half of that from −2.43 to +0.62 eV, which reaches beyond those 1.5 eV. Within 1.5 eV of the Fermi level it is lowest (0.22) at +0.80 eV."]}, "run_times": {"this_property": ["Our DFT code, r²SCAN single point with density of states (10 atoms, 243 k-points, 1,536-point k-mesh for the density of states): 20 s on 16 vCPUs (AMD EPYC)."]}}